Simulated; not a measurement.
{"material": "Cmcm Hf₃AlN(001) on Cmcm V₂B₃(010)", "family": "joints between two conductors", "design": {"substrate": "V2B3", "film": "Hf3AlN", "fit": 1}, "method": "One abrupt interface between two stoichiometric slabs in vacuum, at 0 K, with the film strained to the substrate. Indices are on the axes of each space group's standard setting. Each crystal was relaxed beforehand in r²SCAN+rVV10 in VASP. The learned potential PET-MAD ranked its faces and endings, and with D3 chose the arrangement, and but for magnetic metals and some other magnets set the film's thinning and inner displacements and each slab's far face, which DFT holds as they are. r²SCAN+rVV10 in our DFT code (PAW, 480 eV, dipole correction) relaxed up to 6 Å on each side of the interface, and the same atoms of each slab alone, for up to three pairs of endings. The values are those of the pair with the highest work of separation less the cost of its two cuts, which is the potential's less what the bare slabs gain in DFT.", "check_against_measurements": {"summary": "The works were compared with published values for 30 pairs. The 6 pairs of solid elements, whose values rest on estimated surface energies, were 0.27 J/m² off (root mean square), but the 24 of a metal on a carbide, nitride or boride, mostly measured as liquid drops and then raised by 28% (the median by which the solid metals' calculated surface energies exceed their liquids' measured surface tensions), were 1.3 J/m² too high on average, and their differences hardly beat predicting none (1.15 against 1.26 J/m²). The work functions of 41 faces, nearly all of elements, were 0.31 eV off, and 0.11 eV too low on average. Works between other compounds, and the distance, are unchecked. About a fifth of the library was added after this comparison: most of its magnets, ordered alloys and semimetals, every crystal of over 24 atoms, and those with Pr, Nd or a noble gas.", "properties": {"work of separation": {"bar": "missed, with an error in a change of 1.18 J/m², against a bar of 0.45 and 1.44 for predicting no change", "least_change_taken_as_resolved": "1.45 J/m²"}, "contact potential": {"bar": "missed, with an error in a change of 0.41 eV, against a bar of 0.30 and 0.82 for predicting no change", "least_change_taken_as_resolved": "0.45 eV"}}}, "warnings": ["Nothing tests how far the two crystals would react in time, or whether this interface could be grown. Other faces, endings or oxygen contents can give very different values."], "caution": "Some of these results are doubtful; see the notes after them.", "substrate": {"formula": "V2B3", "space_group": "Cmcm", "lattice_lengths_A": [3.02, 18.328, 2.968], "face": "(010)", "cells_in_the_ending": 1, "outer_planes_before_relaxing": "V, B at 0.7 Å, B at 1.6 Å, V at 2.5 Å", "on_the_relaxed_bare_face": "each element's outermost atom lies at a depth of 0.0 Å for V and 0.6 Å for B", "bare_work_function_eV": 4.14}, "film": {"formula": "Hf3AlN", "space_group": "Cmcm", "lattice_lengths_A": [3.295, 11.325, 8.834], "face": "(001)", "cells_in_the_ending": 1, "outer_planes_before_relaxing": "HfAl, Hf at 1.8 Å, N at 2.2 Å, Hf at 2.6 Å", "on_the_relaxed_bare_face": "each element's outermost atom lies at a depth of 0.0 Å for Al, 0.2 Å for Hf and 2.4 Å for N", "note": "The lattice lengths are the unstrained crystal's, and the bare levels the strained film's.", "bare_work_function_eV": 3.93}, "fit": "3 cells of Hf₃AlN(001) on 6 of V₂B₃(010), with [110] along [001], in 53.8 Å² and 165 atoms; the film is strained by +0.9% and −4.7% in the plane and +2.0% along its normal", "values": {"work_of_separation_J_per_m2": 4.86, "shortest_distance_across_A": 2.26, "contact_potential_eV": -0.21}, "standard_errors": {}, "definitions": {"work_of_separation_J_per_m2": "The energy to part the interface into two relaxed slabs, with the film still strained.", "shortest_distance_across_A": "The shortest distance between an atom of the substrate and one of the film.", "contact_potential_eV": "The film's work function less the substrate's, on the bare faces that join."}, "search": ["the learned potential PET-MAD, with D3's dispersion, relaxed 32 placings of 2 pairs of endings, and has a work of separation of 5.06 J/m² for this one", "V₂B₃ ends, before relaxing and in one cell of its face, in V, B at 0.7 Å, B at 1.6 Å, V at 2.5 Å", "Hf₃AlN ends, before relaxing and in one cell of its face, in HfAl, Hf at 1.8 Å, N at 2.2 Å, Hf at 2.6 Å"], "other_endings": ["in the same DFT with Hf₃AlN ending in Hf, N at 0.4 Å, Hf at 0.7 Å, HfAl at 2.6 Å, which ranks 0.55 J/m² behind: contact potential −0.40 eV and work of separation 4.31 J/m², with a bare work function of 3.74 eV for Hf₃AlN and N–V nearest across (its joined cell's furthest atom, of Hf, moved 0.49 Å; less sure, for the start of a reaction or of mixing)"], "bonding": "shortest distance across 2.26 Å (Al–B, the film's atom first); contacts within 1.17 times their covalent radii and 0.7 Å of both atoms' shortest: Al–B 5.6 per nm² at 2.26–2.39 Å, Hf–B 5.6 per nm² at 2.52–2.66 Å, Al–V 22.3 per nm² at 2.54–2.84 Å, Hf–V 22.3 per nm² at 2.71–3.18 Å", "structure": {"cell_A": [[-5.936, 0.0, 0.0], [-2.968, -9.061, 0.0], [0.0, 0.0, 43.2]], "symbols": "V B B V B B V B B V V B B V B B V B B V V B B V B B V B B V V B B V B B V B B V V B B V B B V B B V V B B V B B V B B V V B B V B B V B B V V B B V B B V B B V V B B V B B V B B V V B B V B B V B B V V B B V B B V B B V V B B V B B V B B V Hf N Hf Hf Al Hf N Hf Hf Al Hf N Hf Hf Al Hf N Hf Hf Al Hf N Hf Hf Al Hf N Hf Hf Al Hf N Hf Hf Al Hf N Hf Hf Al Hf N Hf Hf Al", "substrate_atoms": 120, "positions_from_the_learned_potential_A": [[-5.19, -4.53, 6.61], [-3.71, -6.05, 7.12], [-5.19, -3.02, 8.09], [-3.71, -4.53, 9.0], [-5.19, -3.02, 9.83], [-3.71, -6.04, 10.68], [-5.19, -4.53, 11.54], [-3.71, -3.02, 12.41], [-5.19, -3.02, 13.35], [-3.71, -4.53, 14.01], [-5.19, -3.02, 15.65], [-3.71, -4.53, 16.32], [-5.19, -4.53, 17.26], [-3.71, -3.02, 18.12], [-5.2, -4.53, 18.97], [-3.71, -4.53, 19.83], [-5.19, -6.04, 20.67], [-3.72, -4.53, 21.55], [-5.2, -4.52, 22.51], [-3.7, -6.05, 23.09], [-5.19, -1.51, 6.61], [-3.71, -3.03, 7.12], [-5.19, -0.0, 8.09], [-3.71, -1.51, 9.0], [-5.19, -0.0, 9.83], [-3.71, -3.02, 10.68], [-5.19, -1.51, 11.54], [-3.71, -0.0, 12.41], [-5.19, -0.0, 13.35], [-3.71, -1.51, 14.01], [-5.19, -0.0, 15.65], [-3.71, -1.51, 16.32], [-5.19, -1.51, 17.26], [-3.71, -0.0, 18.12], [-5.2, -1.51, 18.97], [-3.71, -1.51, 19.83], [-5.2, -3.02, 20.69], [-3.72, -1.51, 21.55], [-5.2, -1.51, 22.5], [-3.72, -3.01, 23.09], [-2.22, -4.53, 6.61], [-6.68, -6.05, 7.12], [-2.23, -3.02, 8.09], [-6.68, -4.53, 9.0], [-2.23, -3.02, 9.83], [-6.68, -6.04, 10.68], [-2.23, -4.53, 11.54], [-6.68, -3.02, 12.41], [-2.23, -3.02, 13.35], [-6.68, -4.53, 14.01], [-2.23, -3.02, 15.65], [-6.68, -4.53, 16.32], [-2.23, -4.53, 17.26], [-6.68, -3.02, 18.12], [-2.23, -4.53, 18.97], [-6.68, -4.53, 19.83], [-2.22, -6.04, 20.67], [-6.67, -4.52, 21.56], [-2.23, -4.54, 22.44], [-6.65, -6.06, 23.09], [-2.22, -1.51, 6.61], [-6.68, -3.03, 7.12], [-2.23, -0.0, 8.09], [-0.74, -1.51, 9.0], [-2.23, -0.0, 9.83], [-6.68, -3.02, 10.68], [-2.23, -1.51, 11.54], [-0.74, -0.0, 12.41], [-2.23, -0.0, 13.35], [-0.74, -1.51, 14.01], [-2.23, -0.0, 15.65], [-0.74, -1.51, 16.32], [-2.23, -1.51, 17.26], [-0.74, -0.0, 18.12], [-2.22, -1.51, 18.97], [-0.74, -1.51, 19.83], [-2.23, -3.02, 20.68], [-0.74, -1.51, 21.57], [-2.23, -1.5, 22.46], [-6.71, -3.02, 23.17], [-5.19, -7.55, 6.61], [-0.74, -0.01, 7.12], [-5.19, -6.04, 8.09], [-3.71, -7.55, 9.0], [-5.19, -6.04, 9.83], [-3.71, -9.06, 10.68], [-5.19, -7.55, 11.54], [-3.71, -6.04, 12.41], [-5.19, -6.04, 13.35], [-3.71, -7.55, 14.01], [-5.19, -6.04, 15.65], [-3.71, -7.55, 16.32], [-5.19, -7.55, 17.26], [-3.71, -6.04, 18.12], [-5.19, -7.55, 18.97], [-3.71, -7.55, 19.82], [-2.22, -0.0, 20.67], [-3.7, -7.56, 21.54], [-5.18, -7.55, 22.44], [-3.68, -9.05, 23.14], [-8.16, -7.55, 6.61], [-3.71, -0.01, 7.12], [-2.23, -6.04, 8.09], [-6.68, -7.55, 9.0], [-2.23, -6.04, 9.83], [-6.68, -9.06, 10.68], [-8.16, -7.55, 11.54], [-6.68, -6.04, 12.41], [-2.23, -6.04, 13.35], [-6.68, -7.55, 14.01], [-2.23, -6.04, 15.65], [-6.68, -7.55, 16.32], [-8.16, -7.55, 17.26], [-6.68, -6.04, 18.12], [-8.16, -7.55, 18.97], [-6.68, -7.55, 19.82], [-5.19, -0.0, 20.68], [-6.67, -7.55, 21.54], [-8.15, -7.55, 22.47], [-6.67, -9.05, 23.09], [-3.64, -0.57, 36.59], [-7.49, -7.7, 36.47], [-3.48, -8.79, 36.03], [-7.15, -7.78, 34.09], [-2.34, -0.85, 34.09], [-3.51, -8.77, 32.15], [-7.54, -7.68, 31.84], [-3.65, -0.54, 31.52], [-5.91, -1.54, 29.58], [-4.84, -8.49, 29.56], [-3.65, -0.49, 27.45], [-7.63, -7.65, 27.32], [-3.58, -8.83, 27.03], [-7.93, -7.51, 24.96], [-2.28, -1.31, 24.79], [-4.63, -3.59, 36.59], [-5.52, -1.66, 36.47], [-1.51, -2.75, 36.03], [-5.17, -1.74, 34.09], [-3.33, -3.87, 34.09], [-1.53, -2.73, 32.15], [-5.56, -1.64, 31.84], [-4.64, -3.56, 31.52], [-6.95, -4.55, 29.6], [-2.79, -2.35, 29.54], [-4.6, -3.53, 27.71], [-5.55, -1.63, 27.34], [-1.47, -2.8, 26.98], [-5.17, -1.66, 25.04], [-2.4, -4.46, 24.69], [-5.62, -6.61, 36.59], [-6.5, -4.68, 36.47], [-2.49, -5.77, 36.03], [-6.16, -4.76, 34.09], [-4.32, -6.89, 34.09], [-2.52, -5.75, 32.15], [-6.55, -4.66, 31.84], [-5.63, -6.58, 31.52], [-7.93, -7.6, 29.59], [-3.84, -5.47, 29.62], [-5.66, -6.61, 27.63], [-6.49, -4.68, 27.36], [-2.55, -5.7, 27.16], [-5.43, -4.75, 25.13], [-5.06, -7.58, 24.81]], "relaxed_positions_A": [[-5.19, -4.53, 6.61], [-3.71, -6.05, 7.12], [-5.19, -3.02, 8.09], [-3.71, -4.53, 9.0], [-5.19, -3.02, 9.83], [-3.71, -6.04, 10.68], [-5.19, -4.53, 11.54], [-3.71, -3.02, 12.41], [-5.19, -3.02, 13.35], [-3.71, -4.53, 14.01], [-5.19, -3.02, 15.65], [-3.71, -4.53, 16.32], [-5.19, -4.53, 17.26], [-3.71, -3.02, 18.12], [-5.19, -4.53, 18.98], [-3.71, -4.53, 19.84], [-5.19, -6.04, 20.69], [-3.72, -4.52, 21.57], [-5.19, -4.52, 22.55], [-3.7, -6.04, 23.11], [-5.19, -1.51, 6.61], [-3.71, -3.03, 7.12], [-5.19, -0.0, 8.09], [-3.71, -1.51, 9.0], [-5.19, -0.0, 9.83], [-3.71, -3.02, 10.68], [-5.19, -1.51, 11.54], [-3.71, 0.0, 12.41], [-5.19, 0.0, 13.35], [-3.71, -1.51, 14.01], [-5.19, 0.0, 15.65], [-3.71, -1.51, 16.32], [-5.19, -1.51, 17.26], [-3.71, 0.0, 18.12], [-5.2, -1.51, 18.98], [-3.71, -1.51, 19.85], [-5.2, -3.02, 20.7], [-3.71, -1.5, 21.58], [-5.2, -1.51, 22.54], [-3.72, -3.01, 23.13], [-2.22, -4.53, 6.61], [-6.68, -6.05, 7.12], [-2.23, -3.02, 8.09], [-6.68, -4.53, 9.0], [-2.23, -3.02, 9.83], [-6.68, -6.04, 10.68], [-2.23, -4.53, 11.54], [-6.68, -3.02, 12.41], [-2.23, -3.02, 13.35], [-6.68, -4.53, 14.01], [-2.23, -3.02, 15.65], [-6.68, -4.53, 16.32], [-2.23, -4.53, 17.26], [-6.68, -3.02, 18.12], [-2.22, -4.53, 18.98], [-6.68, -4.53, 19.85], [-2.22, -6.04, 20.69], [-6.67, -4.52, 21.59], [-2.23, -4.54, 22.48], [-6.65, -6.05, 23.14], [-2.22, -1.51, 6.61], [-6.68, -3.03, 7.12], [-2.23, -0.0, 8.09], [-0.74, -1.51, 9.0], [-2.23, -0.0, 9.83], [-6.68, -3.02, 10.68], [-2.23, -1.51, 11.54], [-0.74, 0.0, 12.41], [-2.23, 0.0, 13.35], [-0.74, -1.51, 14.01], [-2.23, 0.0, 15.65], [-0.74, -1.51, 16.32], [-2.23, -1.51, 17.26], [-0.74, 0.0, 18.12], [-2.22, -1.51, 18.98], [-0.74, -1.51, 19.85], [-2.23, -3.01, 20.7], [-0.74, -1.51, 21.6], [-2.22, -1.51, 22.5], [-6.7, -3.02, 23.21], [-5.19, -7.55, 6.61], [-0.74, -0.01, 7.12], [-5.19, -6.04, 8.09], [-3.71, -7.55, 9.0], [-5.19, -6.04, 9.83], [-3.71, -9.06, 10.68], [-5.19, -7.55, 11.54], [-3.71, -6.04, 12.41], [-5.19, -6.04, 13.35], [-3.71, -7.55, 14.01], [-5.19, -6.04, 15.65], [-3.71, -7.55, 16.32], [-5.19, -7.55, 17.26], [-3.71, -6.04, 18.12], [-5.19, -7.55, 18.98], [-3.71, -7.55, 19.84], [-2.22, -0.0, 20.69], [-3.69, -7.56, 21.57], [-5.18, -7.55, 22.47], [-3.68, -9.05, 23.17], [-8.16, -7.55, 6.61], [-3.71, -0.01, 7.12], [-2.23, -6.04, 8.09], [-6.68, -7.55, 9.0], [-2.23, -6.04, 9.83], [-6.68, -9.06, 10.68], [-8.16, -7.55, 11.54], [-6.68, -6.04, 12.41], [-2.23, -6.04, 13.35], [-6.68, -7.55, 14.01], [-2.23, -6.04, 15.65], [-6.68, -7.55, 16.32], [-8.16, -7.55, 17.26], [-6.68, -6.04, 18.12], [-8.16, -7.55, 18.98], [-6.68, -7.55, 19.84], [-5.19, 0.0, 20.7], [-6.67, -7.55, 21.57], [-8.15, -7.54, 22.5], [-6.67, -9.04, 23.13], [-3.69, -0.61, 36.63], [-7.55, -7.74, 36.51], [-3.54, -8.84, 36.07], [-7.2, -7.82, 34.13], [-2.4, -0.89, 34.14], [-3.57, -8.81, 32.19], [-7.59, -7.72, 31.88], [-3.71, -0.58, 31.56], [-6.0, -1.58, 29.62], [-4.87, -8.54, 29.63], [-3.71, -0.53, 27.57], [-7.67, -7.68, 27.37], [-3.63, -8.86, 27.08], [-7.93, -7.53, 25.01], [-2.31, -1.29, 24.85], [-4.68, -3.63, 36.63], [-5.57, -1.7, 36.51], [-1.56, -2.8, 36.07], [-5.23, -1.78, 34.13], [-3.39, -3.91, 34.14], [-1.59, -2.77, 32.19], [-5.61, -1.68, 31.88], [-4.7, -3.6, 31.56], [-7.05, -4.59, 29.66], [-2.84, -2.39, 29.6], [-4.68, -3.59, 27.82], [-5.59, -1.68, 27.38], [-1.52, -2.84, 26.99], [-5.19, -1.67, 25.1], [-2.4, -4.47, 24.73], [-5.67, -6.65, 36.63], [-6.56, -4.72, 36.51], [-2.55, -5.82, 36.07], [-6.22, -4.8, 34.13], [-4.37, -6.93, 34.14], [-2.58, -5.79, 32.19], [-6.6, -4.7, 31.88], [-5.69, -6.62, 31.56], [-8.02, -7.63, 29.63], [-3.88, -5.52, 29.68], [-5.73, -6.64, 27.75], [-6.55, -4.73, 27.41], [-2.6, -5.72, 27.18], [-5.38, -4.78, 25.18], [-5.04, -7.56, 24.86]], "largest_force_eV_per_A": 0.035}, "notes_on_the_results": {"warnings": ["The joined cell has rearranged, moving an atom of Al in Hf₃AlN by 1.2 Å, and another search could end elsewhere."]}, "run_times": ["structure search with the learned potential PET-MAD and D3 (165 atoms): 203 s on 16 vCPUs (Intel Xeon).", "r²SCAN+rVV10 relaxation of a slab in our DFT code, 5 runs (45 to 165 atoms): 78 to 687 s each on 16 vCPUs (Intel Xeon).", "r²SCAN+rVV10 single point of a slab in our DFT code, 5 runs (45 to 165 atoms): 46 to 816 s each on 16 vCPUs (Intel Xeon)."]}